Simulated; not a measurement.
{"formula": "RhSbF6", "space_group": "Fm-3m", "property": "relaxed structure and formation energy", "method": {"name": "r²SCAN", "program": "dft", "known_error": "On oxides and halides in our tests, it missed measured formation enthalpies by 0.07 eV per atom and volumes by 1% on average. Its competing phases and elements may have used any of our builds. Put on one zero, their energies agreed within 0.13 meV per atom in nine of ten, but about one magnetic run in fifty ended in another state."}, "notes": ["A learned potential took the relaxation's first steps, and DFT finished it. No distortion of lower symmetry was looked for, except any that an order of spins or orbitals brings, so the crystal may be unstable against one.", "The values with spin–orbit coupling rest on a further run, with no atom moved. All the others leave it out.", "The hull is built from a list of measured and predicted phases of these elements, in the same method. Most of those were relaxed by a learned potential and then loosely by DFT, which in a few left the potential's cell as it was.", "In our tests the cohesive energies of 22 transition metals missed by 0.4 eV per atom on average, and a compound carries its elements' errors in proportion.", "The formation energy is relative to fcc Rh, rhombohedral Sb and F₂ molecules.", "Our list of phases has no other structure of this formula, so none was compared.", "In our tests on compounds of Rh, Ir, Pd, Pt or Au with oxygen or a halogen, the gap in r²SCAN was typically 30 to 50% narrower than HSE06's, which may itself be too wide.", "With spin–orbit coupling a gap in r²SCAN is usually too narrow, so it needn't be nearer the real one than the gap without."], "structure": {"cell": {"a": 8.281}, "sites": [["Rh", "4a", 0, 0, 0], ["Sb", "4b", 0.5, 0.5, 0.5], ["F", "24e", 0.241, 0, 0]], "relaxed_in": "r²SCAN", "before_relaxation": {"source": "a calculated one from the Alexandria database", "space_group": "Fm-3m", "cell": {"a": 8.35}, "sites": [["Rh", "4a", 0, 0, 0], ["Sb", "4b", 0.5, 0.5, 0.5], ["F", "24e", 0.2429, 0, 0]]}}, "values": {"formation_energy_eV_per_atom": -2.037, "energy_above_hull_meV_per_atom": 118, "cohesive_energy_eV_per_atom": 3.69, "band_gap_eV": 1.92, "gap_is_direct": false, "least_direct_gap_eV": 2.01, "density_g_per_cm3": 3.96, "volume_Å3_per_atom": 17.75, "magnetic_order": "none", "formation_energy_with_spin_orbit_eV_per_atom": -2.032, "band_gap_with_spin_orbit_eV": 1.79, "least_direct_gap_with_spin_orbit_eV": 1.89, "dimensions_of_bonding": 3, "is_polar": false, "nearest_neighbours_Å": {"Rh–F": 2.0, "Sb–F": 2.15}, "neighbours": {"Rh": "6 F at 2.00 Å [RhF₆ octahedron]", "Sb": "6 F at 2.15 Å [SbF₆ octahedron]", "F": "1 Rh at 2.00 Å and 1 Sb at 2.15 Å (Rh–F–Sb 180°)"}, "lowest_mixture_of_other_formulas": [{"formula": "Sb2F7", "space_group": "P2_1/m", "share_of_atoms": 0.562, "formation_energy_eV_per_atom": -2.489, "structure_is_from": "the Materials Project"}, {"formula": "RhF3", "space_group": "R-3c", "share_of_atoms": 0.417, "formation_energy_eV_per_atom": -1.811, "structure_is_from": "the Materials Project"}, {"formula": "Rh", "share_of_atoms": 0.021}], "energy_above_that_mixture_meV_per_atom": 118}, "notes_on_the_results": {"notes": ["Through its 6 F, Rh shares corners with 6 Sb. Through its 6 F, Sb shares corners with 6 Rh.", "No moments survive from a start with parallel spins.", "The band gap is indirect, from X to a point near k = (0.5, 0.5, 0.02). The least direct gap lies at a point near k = (0.53, 0.53, 0.03). Here k is in the reciprocal axes of the conventional cell."]}, "run_times": {"relaxation_and_ground_state": ["The learned potential PET-MAD, first guess at the structure, which DFT may not use (8 atoms): 13 s on 4 vCPUs (AMD EPYC).", "r²SCAN single point, 3 runs (8 atoms): from 5 s (7×7×7 k-mesh) to 6 s (4×4×4 k-mesh, spin-polarised) on 4 vCPUs (AMD EPYC), summing to 16 s.", "r²SCAN relaxation (8 atoms, 4×4×4 k-mesh, 4 steps): 8 s on 4 vCPUs (AMD EPYC).", "r²SCAN single point with band energies, 3 runs (8 atoms, 4×4×4 k-mesh): from 7 s (bands at 34 k-points) to 8 s (bands at 37 k-points) on 4 vCPUs (AMD EPYC), summing to 23 s.", "r²SCAN+SOC single point with band energies (8 atoms, 4×4×4 k-mesh, bands at 11 k-points): 7 s on 4 vCPUs (AMD EPYC).", "r²SCAN+SOC single point with band energies (8 atoms, 4×4×4 k-mesh, with a search for the band edges over many further k-points): 6 s on 16 vCPUs (AMD EPYC).", "Together these used 6.1 vCPU-minutes."]}}